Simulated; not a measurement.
{"formula": "Ge2SeS3", "space_group": "Cm", "property": "relaxed structure and formation energy", "method": {"name": "r²SCAN+rVV10", "program": "dft", "known_error": "On crystals of molecules or chains in our tests, it missed measured formation enthalpies by 0.07 eV per atom and volumes by 3% on average. Its competing phases and elements may have used one too. Put on one zero, their energies agreed within 0.13 meV per atom in nine of ten, but about one magnetic run in fifty ended in another state."}, "notes": ["A learned potential took the relaxation's first steps, and DFT finished it. No distortion of lower symmetry was looked for, except any that an order of spins or orbitals brings, so the crystal may be unstable against one.", "The hull is built from a list of measured and predicted phases of these elements, in the same method. Most of those were relaxed by a learned potential and then loosely by DFT, which in a few left the potential's cell as it was.", "A label such as S1 counts that element's sites, in the structure's order.", "The formation energy is relative to diamond Ge, trigonal Se and orthorhombic S₈.", "Our list of phases has no other structure of this formula, so none was compared.", "The gap in r²SCAN+rVV10 is typically 20 to 30% too narrow, by our tests."], "values": {"formation_energy_eV_per_atom": -0.333, "energy_above_hull_meV_per_atom": 42, "cohesive_energy_eV_per_atom": 3.68, "band_gap_eV": 1.86, "gap_is_direct": false, "least_direct_gap_eV": 1.96, "density_g_per_cm3": 3.32, "volume_Å3_per_atom": 26.7, "magnetic_order": "none", "dimensions_of_bonding": 1, "is_polar": true, "nearest_neighbours_Å": {"Ge–S": 2.23, "Ge–Se": 2.36}, "neighbours": {"Ge": "3 S (2 at 2.23 and 1 at 2.24 Å) and 1 Se at 2.36 Å [GeS₃Se tetrahedron, angles 98 to 120°]", "Se": "2 Ge at 2.36 Å (79° apart)", "S1": "2 Ge at 2.23 Å (82° apart)", "S2": "2 Ge at 2.24 Å (84° apart)", "S3": "2 Ge at 2.23 Å (82° apart)"}, "shortest_distances_of_other_pairs_Å": {"Ge–Ge": 2.94}, "lowest_mixture_of_other_formulas": [{"formula": "GeS2", "space_group": "I-42d", "share_of_atoms": 0.75, "formation_energy_eV_per_atom": -0.399, "structure_is_from": "the Materials Project"}, {"formula": "GeSe2", "space_group": "I-42d", "share_of_atoms": 0.25, "formation_energy_eV_per_atom": -0.301, "structure_is_from": "the Materials Project"}], "energy_above_that_mixture_meV_per_atom": 42}, "structure": {"cell": {"a": 10.684, "b": 5.924, "c": 6.087, "beta": 123.72}, "sites": [["Ge", "4b", 0, 0.2481, 0], ["Se", "2a", 0.367, 0, 0.6424], ["S", "2a", 0.1325, 0, 0.9321], ["S", "2a", 0.6237, 0, 0.3258], ["S", "2a", 0.8732, 0, 0.0813]], "relaxed_in": "r²SCAN+rVV10", "before_relaxation": {"source": "a calculated one from the Open Quantum Materials Database", "space_group": "Cm", "cell": {"a": 11.787, "b": 5.982, "c": 5.937, "beta": 119.76}, "sites": [["Ge", "4b", 0, 0.2478, 0], ["Se", "2a", 0.3747, 0, 0.6521], ["S", "2a", 0.1199, 0, 0.9209], ["S", "2a", 0.6144, 0, 0.3147], ["S", "2a", 0.8871, 0, 0.0982]]}}, "notes_on_the_results": {"notes": ["Through its 1 Se and 3 S, Ge shares edges with 2 Ge.", "The strongest bonds, judged by their lengths, form chains, and the shortest contact between those is Se–S at 3.60 Å.", "No moments survive from a start with parallel spins.", "The band gap is indirect, from a point near k = (0.64, 0, −0.64) to the zone-boundary point k = (1, 0, 0). The least direct gap lies at the zone-boundary point k = (1, 0, 0). Here k is in the reciprocal axes of the conventional cell."]}, "run_times": {"relaxation_and_ground_state": ["The learned potential PET-MAD, first guess at the structure, which DFT may not use (6 atoms): 12 s on 4 vCPUs (AMD EPYC).", "r²SCAN+rVV10 single point (6 atoms, 60 k-points, spin-polarised): 12 s on 4 vCPUs (AMD EPYC).", "r²SCAN+rVV10 relaxation, 2 runs (6 atoms, 60 k-points): 10 s (2 steps) and 23 s (10 steps) on 4 vCPUs (AMD EPYC).", "r²SCAN+rVV10 relaxation (6 atoms, 240 k-points, 4 steps): 11 s on 16 vCPUs (AMD EPYC).", "r²SCAN+rVV10 single point with band energies, 3 runs (6 atoms, 60 k-points): from 8 s (bands at 10 k-points) to 18 s (bands at 117 k-points) on 4 vCPUs (AMD EPYC), summing to 36 s.", "Together these used 9.1 vCPU-minutes."]}}